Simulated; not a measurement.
{"formula": "NbO2", "space_group": "I4_1/a", "property": "sound speeds, the Debye temperature, and rough estimates of the thermal conductivity", "method": {"name": "Christoffel's equation for sound, starting from the crystal as relaxed in PBE+D3", "program": "dft", "run_in": "PBE+D3", "by_quantity": ["Debye temperature, longitudinal speed of sound, transverse speed of sound: PBE+D3, from the elastic constants"], "in_general": "The elastic constants, from strained cells in the ground state's own method, give the speeds and the Debye temperature. Cahill's model gives the conductivity of a glass, and Slack's formula a rough one for the crystal, with no scattering calculated and the anharmonicity guessed from Poisson's ratio. In our test on 51 measured crystals, with r²SCAN's elastic constants, Slack's was typically off by a factor of 2.6, either way. The ground state's own program gives the stresses. Our own scripts fit the elastic constants to them, and apply the published formulas."}, "values": {"longitudinal_sound_speed_of_a_polycrystal_in_km/s": 7.52, "shear_sound_speed_of_a_polycrystal_in_km/s": 3.75, "Debye_mean_of_the_sound_speeds_in_km/s": 4.18, "highest_sound_speed_in_any_direction_in_km/s": 7.95, "lowest_sound_speed_in_any_direction_in_km/s": 2.88, "acoustic_impedance_of_a_polycrystal_in_MRayl": 44.2, "Debye_temperature_from_the_elastic_constants_in_K": 548, "least_lattice_thermal_conductivity_at_300_K_by_Cahill's_model_in_W/(m_K)": 1.27, "lattice_thermal_conductivity_at_300_K_by_Slack's_formula_in_W/(m_K)": 3.0}, "structure": {"origin_choice": 2, "cell": {"a": 13.7, "c": 6.018}, "sites": [["Nb", "16f", 0.1132, 0.1235, 0.4739], ["Nb", "16f", 0.1249, 0.3836, 0.2207], ["O", "16f", 0.0131, 0.3735, -0.015], ["O", "16f", 0.027, 0.3764, 0.5058], ["O", "16f", 0.1248, 0.0235, 0.7484], ["O", "16f", 0.1255, 0.0128, 0.2568]], "relaxed_in": "PBE+D3", "starting_structure": "a measured one from the Crystallography Open Database"}, "notes_on_the_results": {"notes": ["Sound, from the elastic constants by the DFT code's PBE+D3: in a polycrystal 7.52 km/s lengthwise and 3.75 in shear, from a bulk modulus of 222 GPa, a shear modulus of 82.8 GPa and a density of 5.88 g/cm³. Its acoustic impedance is 44.2 MRayl.", "The three waves' speeds in km/s are 7.89, 3.78 and 2.88 along a; 7.95, 3.78 and 3.78 along c. Over all directions they range from 2.88 to 7.95.", "Debye temperature: 548 K, from a mean speed of 4.18 km/s, which is over the single crystal's directions and weights the slowest waves most.", "Cahill's model gives 1.27 W/(m K) at 300 K for the conductivity that its lattice would have as a glass, which is roughly the least that it could have.", "Slack's formula gives 3 W/(m K) at 300 K, for 48 atoms in the primitive cell and a Grüneisen parameter of 2.01, which is only guessed from Poisson's ratio, 0.33. No scattering of phonons was calculated."]}, "run_times": {"this_calculation": ["PBE+D3 relaxation in a fixed cell for the elastic constants, 5 runs (48 atoms, 8×8×8 k-mesh): from 92 s (3 steps) to 34 min (7 steps) on 16 vCPUs, summing to 79 min.", "PBE+D3 single point for the elastic constants (48 atoms, 8×8×8 k-mesh): 39 s on 16 vCPUs (AMD EPYC).", "Together these used 21 vCPU-hours."]}}